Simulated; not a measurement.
{"formula": "(N2H6)2(N2H5)2(P6O18)", "space_group": "P-1", "property": "electric field gradients and quadrupole couplings", "method": {"name": "r²SCAN+rVV10", "program": "dft", "known_error": "In our tests on 74 crystals, 83 quadrupole couplings of various elements lay typically 10% from the measured ones, and within 25% four times in five, though small ones can be far off."}, "notes": ["The gradients are for atoms at rest. Vzz is the tensor's principal value of largest size. A coupling is the size of eQVzz/h, for the isotope's tabulated quadrupole moment Q (Stone, IAEA, INDC(NDS)-0833, 2021). A site's number counts its element's sites in the structure's order.", "Our tests had no ²H, and no ¹⁴N in a molecule. Where water or a CH₃, NH₃ or NH₄ group turns, a measured coupling is an average, and can be far smaller.", "The remaining notes are on the crystal's structure and ground state.", "In a crystal of molecules, the gap in r²SCAN+rVV10 was typically 35 to 45% narrower than by G₀W₀ in our tests."], "caution": "Some of these results are doubtful; see the notes after them.", "structure": {"cell": {"a": 7.857, "b": 8.075, "c": 8.433, "alpha": 78.31, "beta": 74.61, "gamma": 86.36}, "sites": [["P", "2i", 0.0383, 0.1893, 0.1487], ["P", "2i", 0.1616, 0.7109, 0.5385], ["P", "2i", 0.3064, 0.0051, 0.3026], ["O", "2i", 0.0011, 0.2908, 0.2996], ["O", "2i", 0.0911, 0.6661, 0.4054], ["O", "2i", 0.1285, 0.878, 0.8648], ["O", "2i", 0.1476, 0.0253, 0.2129], ["O", "2i", 0.1539, 0.2992, 0.0008], ["O", "2i", 0.2098, 0.9109, 0.4902], ["O", "2i", 0.3135, 0.6127, 0.5854], ["O", "2i", 0.3628, 0.1725, 0.3159], ["O", "2i", 0.4403, 0.8877, 0.2207], ["N", "2i", 0.1818, 0.2135, 0.7093], ["N", "2i", 0.3275, 0.5495, 0.1126], ["N", "2i", 0.3447, 0.2814, 0.5973], ["N", "2i", 0.3921, 0.7005, 0.9915], ["H", "2i", 0.0741, 0.2565, 0.6565], ["H", "2i", 0.1647, 0.2543, 0.825], ["H", "2i", 0.1861, 0.0818, 0.7377], ["H", "2i", 0.2433, 0.5877, 0.2141], ["H", "2i", 0.2555, 0.4856, 0.0602], ["H", "2i", 0.2968, 0.7652, 0.9366], ["H", "2i", 0.3388, 0.4151, 0.5839], ["H", "2i", 0.3618, 0.2445, 0.4808], ["H", "2i", 0.4353, 0.7802, 0.0541], ["H", "2i", 0.4457, 0.2315, 0.6528], ["H", "2i", 0.4963, 0.6669, 0.9002]], "relaxed_in": "r²SCAN+rVV10", "starting_structure": "a measured one from the Crystallography Open Database"}, "values": {"sites": {"P1": {"Vzz_1e21_V_per_m2": -7.71, "asymmetry": 0.62}, "P2": {"Vzz_1e21_V_per_m2": -7.77, "asymmetry": 0.57}, "P3": {"Vzz_1e21_V_per_m2": -7.67, "asymmetry": 0.55}, "O1": {"Vzz_1e21_V_per_m2": 13.3, "asymmetry": 0.39, "isotope": "17O", "quadrupole_coupling_size_MHz": 8.26, "highest_NQR_line_MHz": 2.41}, "O2": {"Vzz_1e21_V_per_m2": 8.3, "asymmetry": 0.15, "isotope": "17O", "quadrupole_coupling_size_MHz": 5.14, "highest_NQR_line_MHz": 1.54}, "O3": {"Vzz_1e21_V_per_m2": 7.93, "asymmetry": 0.2, "isotope": "17O", "quadrupole_coupling_size_MHz": 4.91, "highest_NQR_line_MHz": 1.46}, "O4": {"Vzz_1e21_V_per_m2": 13.3, "asymmetry": 0.39, "isotope": "17O", "quadrupole_coupling_size_MHz": 8.21, "highest_NQR_line_MHz": 2.39}, "O5": {"Vzz_1e21_V_per_m2": 7.99, "asymmetry": 0.23, "isotope": "17O", "quadrupole_coupling_size_MHz": 4.94, "highest_NQR_line_MHz": 1.47}, "O6": {"Vzz_1e21_V_per_m2": 12.3, "asymmetry": 0.6, "isotope": "17O", "quadrupole_coupling_size_MHz": 7.64, "highest_NQR_line_MHz": 2.16}, "O7": {"Vzz_1e21_V_per_m2": 7.89, "asymmetry": 0.19, "isotope": "17O", "quadrupole_coupling_size_MHz": 4.89, "highest_NQR_line_MHz": 1.46}, "O8": {"Vzz_1e21_V_per_m2": 7.95, "asymmetry": 0.29, "isotope": "17O", "quadrupole_coupling_size_MHz": 4.92, "highest_NQR_line_MHz": 1.45}, "O9": {"Vzz_1e21_V_per_m2": 8.01, "asymmetry": 0.26, "isotope": "17O", "quadrupole_coupling_size_MHz": 4.96, "highest_NQR_line_MHz": 1.47}, "N1": {"Vzz_1e21_V_per_m2": 8.51, "asymmetry": 0.17, "Vzz_axis": "towards a neighbouring N", "isotope": "14N", "quadrupole_coupling_size_MHz": 4.21, "highest_NQR_line_MHz": 3.34}, "N2": {"Vzz_1e21_V_per_m2": 11.8, "asymmetry": 0.98, "isotope": "14N", "quadrupole_coupling_size_MHz": 5.83, "highest_NQR_line_MHz": 5.8}, "N3": {"Vzz_1e21_V_per_m2": 8.93, "asymmetry": 0.07, "Vzz_axis": "towards a neighbouring N", "isotope": "14N", "quadrupole_coupling_size_MHz": 4.41, "highest_NQR_line_MHz": 3.39}, "N4": {"Vzz_1e21_V_per_m2": 5.8, "asymmetry": 0.08, "Vzz_axis": "towards a neighbouring N", "isotope": "14N", "quadrupole_coupling_size_MHz": 2.87, "highest_NQR_line_MHz": 2.21}, "H1": {"Vzz_1e21_V_per_m2": 1.72, "asymmetry": 0.12, "isotope": "2H", "quadrupole_coupling_size_MHz": 0.119, "highest_NQR_line_MHz": 0.093}, "H2": {"Vzz_1e21_V_per_m2": 1.73, "asymmetry": 0.17, "isotope": "2H", "quadrupole_coupling_size_MHz": 0.12, "highest_NQR_line_MHz": 0.095}, "H3": {"Vzz_1e21_V_per_m2": 2.42, "asymmetry": 0.11, "isotope": "2H", "quadrupole_coupling_size_MHz": 0.167, "highest_NQR_line_MHz": 0.13}, "H4": {"Vzz_1e21_V_per_m2": 3.08, "asymmetry": 0.19, "isotope": "2H", "quadrupole_coupling_size_MHz": 0.213, "highest_NQR_line_MHz": 0.17}, "H5": {"Vzz_1e21_V_per_m2": 3.13, "asymmetry": 0.19, "isotope": "2H", "quadrupole_coupling_size_MHz": 0.216, "highest_NQR_line_MHz": 0.173}, "H6": {"Vzz_1e21_V_per_m2": 2.37, "asymmetry": 0.07, "isotope": "2H", "quadrupole_coupling_size_MHz": 0.164, "highest_NQR_line_MHz": 0.126}, "H7": {"Vzz_1e21_V_per_m2": 1.82, "asymmetry": 0.12, "isotope": "2H", "quadrupole_coupling_size_MHz": 0.125, "highest_NQR_line_MHz": 0.098}, "H8": {"Vzz_1e21_V_per_m2": 1.95, "asymmetry": 0.1, "isotope": "2H", "quadrupole_coupling_size_MHz": 0.135, "highest_NQR_line_MHz": 0.105}, "H9": {"Vzz_1e21_V_per_m2": 2.63, "asymmetry": 0.07, "isotope": "2H", "quadrupole_coupling_size_MHz": 0.181, "highest_NQR_line_MHz": 0.139}, "H10": {"Vzz_1e21_V_per_m2": 2.25, "asymmetry": 0.08, "isotope": "2H", "quadrupole_coupling_size_MHz": 0.156, "highest_NQR_line_MHz": 0.12}, "H11": {"Vzz_1e21_V_per_m2": 2.82, "asymmetry": 0.02, "isotope": "2H", "quadrupole_coupling_size_MHz": 0.195, "highest_NQR_line_MHz": 0.147}}}, "ground_state": {"method": "r²SCAN+rVV10", "program": "dft", "energy_above_hull_meV_per_atom": 108, "magnetic_order": "none"}, "notes_on_the_results": {"notes": ["By Löwdin's projections, N1's p orbital along the axis of Vzz holds 1.07 electrons, and the two across it 1.46 each on average; N2's p orbital along the axis of Vzz holds 0.98 electrons, and the two across it 1.57 each on average; N3's p orbital along the axis of Vzz holds 1.06 electrons, and the two across it 1.46 each on average. These counts move charge from anions to cations, so they compare only between sites with like neighbours, and to about 0.03 electron. In our tests such counts followed large changes of a gradient, but not always those of about 10%.", "Where the asymmetry is near 1, Vzz's sign and axis say little."]}, "run_times": {"this_property": ["r²SCAN+rVV10 single point with electric field gradients (54 atoms, 96 k-points): 27 s on 16 vCPUs (Intel Xeon).", "r²SCAN+rVV10 single point (54 atoms, 96 k-points): 48 s on 16 vCPUs (Intel Xeon).", "Together these used 20 vCPU-minutes."]}}